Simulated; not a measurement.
{"molecule": "MoF5(NCO)", "what": "How pentafluoro(isocyanato)molybdenum ionises, takes up an electron and breaks into ions, in the gas", "formula": "CF5MoNO", "ligands": {"NCO": "isocyanato"}, "about": "Each species is calculated as one molecule in vacuum, in its lowest form found. Molecules are chosen to fill series, and some have never been made.", "series": ["The ions of MoF5X, in the gas", "Ions by the loss of F from MoF5X, in the gas", "Ions by the loss of X from MoF5X, in the gas"], "method": {"program": "PySCF 2.15.1, with density fitting. Our own code converges most of its orbitals, by direct minimisation, moves the atoms, and does some of its sums in a faster order.", "structures": "Relaxed in ωB97X-D3(BJ) and def2-TZVP (def2-SVP on C and H past 12 atoms), with core potentials beyond Kr, and with diffuse s and p functions for an anion. Differences of its forces gave the harmonic vibrations. Hirshfeld's charges and spins rest on spherical, spin-restricted Hartree–Fock atoms in their ground configurations, with fractional fillings.", "search": "A neutral's shapes, conformers and spins were searched with the learned potential OrbMol-v2, and then with DFT. Each ion was relaxed in its likely spins, first in def2-SVP, from the neutral's structure, from forms that the potential proposed and, with up to 8 atoms, from stretched and bent ones. It's the lowest form that any start reached, even if its bonds changed. Other isomers weren't searched for, and may lie lower.", "energies": "Differences of single points on those structures, with all electrons and scalar relativity (X2C), in x2c-TZVPPall with diffuse s, p and d functions (on H, x2c-TZVPall with a diffuse s). Each electronic state is the lowest found in ωB97X-D3(BJ), and the other methods start from it. Open shells are unrestricted, and so is a singlet where that was found to lower it. The main method is ωB97M-V, whose VV10 term is added after convergence, and B2GP-PLYP is a double hybrid. Each species has the spin that is lowest in ωB97M-V, unless all three other functionals put another lower. PBE0, and r²SCAN more so, tend to spread a hole or an extra electron too widely, which makes such ions too stable. An anion counts only if it holds its electron, in ωB97M-V and at its own structure, since the energy of one that doesn't depends on the basis.", "shared_terms": "Every method's value includes the same spin–orbit shift, from two-component X2C with Boettger's screening, in a split-valence basis, with 30% exact and 70% non-collinear Slater exchange, whose spin part is scaled where a transition metal's spin would otherwise change. In tests that scaling itself lowered a state by up to 0.14 eV (2% of an ionisation energy), and which states had it isn't recorded. The shift can also miss much of a degenerate level's lowering, which matters most in small radicals of heavy metals. Adiabatic values and thresholds are for 0 K, with the same unscaled zero-point energies. Vertical ones have none. An affinity is positive where the anion lies below the neutral.", "neutrals_whose_search_was_refined_in_PBE0-D3(BJ)_in_dft": ["MoF5(NCO)", "MoF5", "NCO"]}, "checks_against_measurements": ["On 24 measured vertical ionisation energies of transition metals' compounds (d⁰ and d¹⁰ halides and oxides, metallocenes and two carbonyls), ωB97M-V is off by a mean of 0.22 eV (2.3%), which passes the limit of 5% that was set beforehand, as do its trends. It had no case like this one, so this counts as unchecked.", "On 23 measured adiabatic ionisation energies of transition metals' compounds (small oxides, carbonyls, Cp compounds and three monofluorides), ωB97M-V is off by a mean of 0.22 eV (2.9%), which passes the limit of 5% that was set beforehand, as do its trends. It had no case like this one, so this counts as unchecked.", "On 36 measured adiabatic electron affinities of transition metals' compounds (mostly oxides and carbonyls, with only two halides), ωB97M-V is off by a mean of 0.20 eV (9.8%), which passes the limit of 12% that was set beforehand, as do its trends. It had no case like this one, so this counts as unchecked.", "On 14 measured vertical detachment energies (two thirds of them of metal halides' closed-shell anions), ωB97M-V is off by a mean of 0.13 eV (2.7%), but that is too few to judge. It gave no value for 1 more. Its mean signed error is -2.0%, and its largest is 0.22 eV. Its differences between related molecules are 17% off, and 5 of the 5 that are clearly not zero have the right sign. The other methods' mean errors are PBE0-D3(BJ) 11.1% on 14, r²SCAN-D4 15.0% on 14, B2GP-PLYP-D3(BJ) 5.4% on 14, CCSD(T) 1.2% on 14.", "On 16 measured thresholds of dissociative ionisation (of halomethanes, three hydrides and three carbonyls), ωB97M-V is off by a mean of 0.25 eV (2.1%), which passes the limit of 3% that was set beforehand, as do its trends. It had no case like this one, so this counts as unchecked.", "Vertical affinities and the other thresholds have no check of their own."], "check_of_the_search": "120 of these molecules, of up to 25 atoms, were drawn at random and calculated again from other starts, with twice the search. Of 63 main-group ones, 59 kept their ionisation energies and adiabatic affinity within 0.05 eV (about 0.5% of an ionisation energy), and in 1 a value changed by over 0.2 eV or only one search found the ion. Of 57 with a transition metal, 54 kept their ionisation energies and adiabatic affinity within 0.05 eV (about 0.5% of an ionisation energy), and in none a value changed by over 0.2 eV or only one search found the ion.", "check_in_a_second_code": "Psi4 1.11 repeated ωB97M-V's single points for 56 small molecules drawn at random, from its own first guess and with no search for the electronic state. Of 99 adiabatic ionisation energies and affinities, 88 agree within 0.02 eV (about 0.2% of an ionisation energy, or 1% of an affinity), and 9 differ by over 0.1 eV. In 8 of those Psi4's total energies are the higher, as they would be if it stopped in a higher state. The median difference is 0.3 meV. ", "doubts": ["Some of these results are doubtful; see the notes after them."], "ionisation": {"vertical_ionisation_energy": {"eV": {"ωB97M-V": 12.29, "PBE0-D3(BJ)": 12.27, "r²SCAN-D4": 12.07, "B2GP-PLYP-D3(BJ)": 12.42}, "agreement": "They agree on its sign, and span 0.35 eV (3% of ωB97M-V's).", "of_which_eV": {"spin–orbit": 0.0}}, "adiabatic_ionisation_energy": {"eV": {"ωB97M-V": 11.12, "PBE0-D3(BJ)": 11.21, "r²SCAN-D4": 11.15, "B2GP-PLYP-D3(BJ)": 11.35}, "agreement": "They agree on its sign, and span 0.23 eV (2% of ωB97M-V's).", "of_which_eV": {"zero-point": -0.03, "spin–orbit": 0.0}}, "the_ion's_relaxation_from_the_neutral's_structure_in_ωB97M-V_eV": -1.14, "the_orbital_that_is_emptied_in_ωB97M-V": {"percent_on": {"N 2p": 54, "O 2p": 29, "F 2p": 10}, "rms_radius_Å": 1.7, "without_that_electron_it_is_a": "doublet"}}, "attachment": {"vertical_electron_affinity": {"eV": {"ωB97M-V": 3.89, "PBE0-D3(BJ)": 3.66, "r²SCAN-D4": 3.17, "B2GP-PLYP-D3(BJ)": 3.53}, "agreement": "They agree on its sign, and span 0.72 eV (19% of ωB97M-V's).", "of_which_eV": {"spin–orbit": 0.04}}, "adiabatic_electron_affinity": {"eV": {"ωB97M-V": 4.45, "PBE0-D3(BJ)": 4.15, "r²SCAN-D4": 3.76, "B2GP-PLYP-D3(BJ)": 4.09}, "agreement": "They agree on its sign, and span 0.69 eV (16% of ωB97M-V's).", "of_which_eV": {"zero-point": 0.08, "spin–orbit": 0.02}}, "anion's_vertical_detachment_energy": {"eV": {"ωB97M-V": 4.87, "PBE0-D3(BJ)": 4.54, "r²SCAN-D4": 3.95, "B2GP-PLYP-D3(BJ)": 4.34}, "agreement": "They agree on its sign, and span 0.92 eV (19% of ωB97M-V's).", "of_which_eV": {"spin–orbit": 0.02}}, "the_ion's_relaxation_from_the_neutral's_structure_in_ωB97M-V_eV": -0.5, "the_extra_electron's_orbital_in_the_relaxed_anion_in_ωB97M-V": {"percent_on": {"Mo 4d": 61, "F 2p": 22, "N 2p": 5, "beyond the free atoms' filled and partly filled shells": 6}, "rms_radius_Å": 1.6, "without_that_electron_it_is_a": "singlet"}}, "breaking": {"a_threshold_is": "The least energy that an electron has to bring, for two parts at rest in their lowest forms. An ion can appear later than that, since no barrier or rate of breaking is calculated, and attachment happens only at the molecule's resonances, which aren't calculated either. A negative threshold means that the step gives out energy. To break a bond into neutrals or an ion pair, an electron usually has to excite the molecule first, which can take several eV more than the energy given. Only the breaks that are listed were calculated, and another, such as one within a ligand or the loss of H2 or HX, may need less.", "breaks": [{"parts": [{"species": "MoF4(NCO)", "name": "tetrafluoro(isocyanato)molybdenum", "spins": {"MoF4(NCO)": "doublet", "MoF4(NCO)⁺": "singlet", "MoF4(NCO)⁻": "triplet"}, "in_ωB97M-V_eV": {"adiabatic ionisation energy": 9.5, "adiabatic electron affinity": 3.68}}, {"species": "F", "name": "fluorine atom", "spins": {"F": "doublet", "F⁺": "triplet", "F⁻": "singlet"}, "in_ωB97M-V_eV": {"adiabatic ionisation energy": 17.43, "adiabatic electron affinity": 3.34}}], "thresholds": [{"bond dissociation energy at 0 K": "MoF5(NCO) → MoF4(NCO) + F", "eV": {"ωB97M-V": 3.37, "PBE0-D3(BJ)": 3.51, "r²SCAN-D4": 4.07, "B2GP-PLYP-D3(BJ)": 3.69}, "agreement": "They agree on its sign, and span 0.70 eV (21% of ωB97M-V's).", "of_which_eV": {"zero-point": -0.08, "spin–orbit": -0.01}}, {"dissociative ionisation": "e⁻ + MoF5(NCO) → MoF4(NCO)⁺ + F + 2 e⁻", "eV": {"ωB97M-V": 12.87, "PBE0-D3(BJ)": 12.81, "r²SCAN-D4": 13.05, "B2GP-PLYP-D3(BJ)": 12.86}, "agreement": "They agree on its sign, and span 0.24 eV (2% of ωB97M-V's).", "of_which_eV": {"zero-point": -0.05, "spin–orbit": 0.0}, "dissociation_energy_of_MoF5(NCO)⁺_into_these_in_ωB97M-V_eV": 1.75}, {"dissociative ionisation": "e⁻ + MoF5(NCO) → MoF4(NCO) + F⁺ + 2 e⁻", "eV": {"ωB97M-V": 20.8, "PBE0-D3(BJ)": 20.94, "r²SCAN-D4": 21.59, "B2GP-PLYP-D3(BJ)": 21.06}, "agreement": "They agree on its sign, and span 0.79 eV (4% of ωB97M-V's).", "of_which_eV": {"zero-point": -0.08, "spin–orbit": -0.01}, "dissociation_energy_of_MoF5(NCO)⁺_into_these_in_ωB97M-V_eV": 9.68}, {"dissociative attachment": "e⁻ + MoF5(NCO) → MoF4(NCO)⁻ + F", "eV": {"ωB97M-V": -0.31, "PBE0-D3(BJ)": 0.02, "r²SCAN-D4": 0.87, "B2GP-PLYP-D3(BJ)": 0.15}, "agreement": "They disagree on its sign, and span 1.18 eV (381% of ωB97M-V's).", "of_which_eV": {"zero-point": -0.12, "spin–orbit": -0.01}, "dissociation_energy_of_MoF5(NCO)⁻_into_these_in_ωB97M-V_eV": 4.13}, {"dissociative attachment": "e⁻ + MoF5(NCO) → MoF4(NCO) + F⁻", "eV": {"ωB97M-V": 0.04, "PBE0-D3(BJ)": 0.29, "r²SCAN-D4": 0.78, "B2GP-PLYP-D3(BJ)": 0.33}, "agreement": "They leave its sign open, as one is within 0.05 eV of zero, and span 0.74 eV.", "of_which_eV": {"zero-point": -0.08, "spin–orbit": -0.01}, "dissociation_energy_of_MoF5(NCO)⁻_into_these_in_ωB97M-V_eV": 4.48}, {"ion pair": "e⁻ + MoF5(NCO) → MoF4(NCO)⁺ + F⁻ + e⁻", "eV": {"ωB97M-V": 9.54, "PBE0-D3(BJ)": 9.59, "r²SCAN-D4": 9.76, "B2GP-PLYP-D3(BJ)": 9.51}, "agreement": "They agree on its sign, and span 0.25 eV (3% of ωB97M-V's).", "of_which_eV": {"zero-point": -0.05, "spin–orbit": 0.0}}]}, {"parts": [{"species": "MoF5", "name": "molybdenum pentafluoride", "spins": {"MoF5": "doublet", "MoF5⁺": "singlet", "MoF5⁻": "triplet"}, "in_ωB97M-V_eV": {"adiabatic ionisation energy": 10.23, "adiabatic electron affinity": 3.35}}, {"species": "NCO", "name": "the neutral radical of the isocyanato ligand", "spins": {"NCO": "doublet", "NCO⁺": "triplet", "NCO⁻": "singlet"}, "in_ωB97M-V_eV": {"adiabatic ionisation energy": 11.67, "adiabatic electron affinity": 3.48}}], "thresholds": [{"bond dissociation energy at 0 K": "MoF5(NCO) → MoF5 + NCO", "eV": {"ωB97M-V": 2.18, "PBE0-D3(BJ)": 2.46, "r²SCAN-D4": 2.84, "B2GP-PLYP-D3(BJ)": 2.72}, "agreement": "They agree on its sign, and span 0.66 eV (30% of ωB97M-V's).", "of_which_eV": {"zero-point": -0.13, "spin–orbit": -0.01}}, {"dissociative ionisation": "e⁻ + MoF5(NCO) → MoF5⁺ + NCO + 2 e⁻", "eV": {"ωB97M-V": 12.41, "PBE0-D3(BJ)": 12.53, "r²SCAN-D4": 12.52, "B2GP-PLYP-D3(BJ)": 12.69}, "agreement": "They agree on its sign, and span 0.28 eV (2% of ωB97M-V's).", "of_which_eV": {"zero-point": -0.08, "spin–orbit": 0.0}, "dissociation_energy_of_MoF5(NCO)⁺_into_these_in_ωB97M-V_eV": 1.29}, {"dissociative ionisation": "e⁻ + MoF5(NCO) → MoF5 + NCO⁺ + 2 e⁻", "eV": {"ωB97M-V": 13.85, "PBE0-D3(BJ)": 14.18, "r²SCAN-D4": 14.57, "B2GP-PLYP-D3(BJ)": 14.43}, "agreement": "They agree on its sign, and span 0.72 eV (5% of ωB97M-V's).", "of_which_eV": {"zero-point": -0.16, "spin–orbit": -0.01}, "dissociation_energy_of_MoF5(NCO)⁺_into_these_in_ωB97M-V_eV": 2.73}, {"dissociative attachment": "e⁻ + MoF5(NCO) → MoF5⁻ + NCO", "eV": {"ωB97M-V": -1.17, "PBE0-D3(BJ)": -0.71, "r²SCAN-D4": -0.04, "B2GP-PLYP-D3(BJ)": -0.53}, "agreement": "They leave its sign open, as one is within 0.05 eV of zero, and span 1.13 eV (97% of ωB97M-V's).", "of_which_eV": {"zero-point": -0.16, "spin–orbit": -0.01}, "dissociation_energy_of_MoF5(NCO)⁻_into_these_in_ωB97M-V_eV": 3.28}, {"dissociative attachment": "e⁻ + MoF5(NCO) → MoF5 + NCO⁻", "eV": {"ωB97M-V": -1.3, "PBE0-D3(BJ)": -0.95, "r²SCAN-D4": -0.51, "B2GP-PLYP-D3(BJ)": -0.87}, "agreement": "They agree on its sign, and span 0.79 eV (61% of ωB97M-V's).", "of_which_eV": {"zero-point": -0.11, "spin–orbit": -0.01}, "dissociation_energy_of_MoF5(NCO)⁻_into_these_in_ωB97M-V_eV": 3.14}, {"ion pair": "e⁻ + MoF5(NCO) → MoF5⁺ + NCO⁻ + e⁻", "eV": {"ωB97M-V": 8.93, "PBE0-D3(BJ)": 9.11, "r²SCAN-D4": 9.16, "B2GP-PLYP-D3(BJ)": 9.1}, "agreement": "They agree on its sign, and span 0.23 eV (3% of ωB97M-V's).", "of_which_eV": {"zero-point": -0.06, "spin–orbit": 0.0}}]}], "notes": ["In ωB97M-V the lowest dissociative ionisation here is e⁻ + MoF5(NCO) → MoF5⁺ + NCO + 2 e⁻, at 12.41 eV. It's the lowest in the other methods too.", "In ωB97M-V the lowest dissociative attachment here is e⁻ + MoF5(NCO) → MoF5 + NCO⁻, at -1.30 eV. It's the lowest in the other methods too."]}, "structures": [{"species": "MoF5(NCO)", "spin": "singlet", "in_ωB97X-D3(BJ)": {"parts": [{"part": "Mo", "count": 1, "Hirshfeld_charge_e": 1.12}, {"part": "F", "count": 5, "distances_Å": {"Mo–F": 1.829}, "Hirshfeld_charge_e": -0.21}, {"part": "NCO", "count": 1, "distances_Å": {"Mo–N": 1.904}, "Hirshfeld_charge_e": -0.12}], "angles_degrees": {"F–Mo–F": [89, 90, 177, 178], "F–Mo–N": [91, 180]}, "zero_point_energy_eV": 0.709, "atoms_Å": "Mo 0.000 0.000 0.000; F -1.251 -0.408 -1.270; F -0.867 -1.122 1.150; F -1.061 1.383 0.543; F 1.010 -1.397 -0.599; F 0.812 1.102 -1.208; O 2.867 0.937 3.022; C 2.100 0.686 2.196; N 1.297 0.423 1.329"}}, {"species": "MoF5(NCO)⁺", "spin": "doublet", "⟨S²⟩_in_ωB97M-V": 0.77, "starts_relaxed": {"by the learned potential": 20, "by DFT": 2}, "in_ωB97X-D3(BJ)": {"parts": [{"part": "Mo", "count": 1, "Hirshfeld_charge_e": 1.25, "Hirshfeld_spin": 0.01}, {"part": "F", "count": 1, "distances_Å": {"Mo–F": 1.757}, "Hirshfeld_charge_e": -0.07, "Hirshfeld_spin": 0.0}, {"part": "F", "count": 4, "distances_Å": {"Mo–F": 1.793}, "Hirshfeld_charge_e": -0.12, "Hirshfeld_spin": 0.0}, {"part": "NCO", "count": 1, "distances_Å": {"Mo–N": 2.231}, "Hirshfeld_charge_e": 0.3, "Hirshfeld_spin": 0.97}], "angles_degrees": {"F–Mo–F": [89, 96, 102, 157, 169], "F–Mo–N": [78, 84, 180]}, "zero_point_energy_eV": 0.676, "atoms_Å": "Mo 0.000 0.000 0.000; F -1.183 -0.392 -1.238; F -0.729 -1.033 1.271; F -0.752 1.429 0.774; F 1.241 -1.263 -0.262; F 0.969 1.107 -1.024; O 3.061 1.041 3.280; C 2.299 0.780 2.452; N 1.494 0.506 1.578"}}, {"species": "MoF5(NCO)⁻", "spin": "doublet", "⟨S²⟩_in_ωB97M-V": 0.75, "starts_relaxed": {"by the learned potential": 20, "by DFT": 2}, "in_ωB97X-D3(BJ)": {"parts": [{"part": "Mo", "count": 1, "Hirshfeld_charge_e": 0.92, "Hirshfeld_spin": 0.78}, {"part": "F", "count": 1, "distances_Å": {"Mo–F": 1.892}, "Hirshfeld_charge_e": -0.32, "Hirshfeld_spin": 0.05}, {"part": "F", "count": 4, "distances_Å": {"Mo–F": 1.875}, "Hirshfeld_charge_e": -0.29, "Hirshfeld_spin": 0.03}, {"part": "NCO", "count": 1, "distances_Å": {"Mo–N": 2.025}, "Hirshfeld_charge_e": -0.46, "Hirshfeld_spin": 0.06}], "angles_degrees": {"F–Mo–F": [87, 88, 90, 92, 93, 179, 180], "F–Mo–N": [90, 180]}, "zero_point_energy_eV": 0.631, "atoms_Å": "Mo 0.000 0.000 0.000; F 0.123 1.786 0.614; F 1.836 0.017 -0.379; F 0.280 -0.614 1.742; F -0.282 0.622 -1.739; F -1.834 0.000 0.385; O -0.169 -4.150 -1.439; C -0.144 -3.030 -1.050; N -0.123 -1.910 -0.660"}}], "notes_on_the_results": {"doubts": ["ωB97M-V lies 0.46 eV outside the other functionals' range for e⁻ + MoF5(NCO) → MoF5⁻ + NCO (and over 0.3 eV for the anion's vertical detachment energy and 3 more thresholds), so the main value is unsure. In smaller compounds of transition metals where it did so, CCSD(T) usually lay towards the others.", "MoF5(NCO)⁻ keeps 1 imaginary mode, of up to 180i cm⁻¹, which pushing the atoms that way didn't remove."]}, "run_times": ["ωB97X-D3(BJ) relaxations of a neutral species, with its vibrations, and its single points in four functionals and with spin–orbit coupling, and its ions at that structure, its Hartree–Fock orbitals and its dipole in small fields, in PySCF, 2 runs (8 to 9 atoms): 1,382 to 2,750 s each on 8 vCPUs (AMD EPYC, Intel Xeon).", "search over the ions' shapes, conformers and spins, with the learned potential OrbMol-v2, 4 runs (3 to 9 atoms): 12 to 40 s each on 4 vCPUs (AMD EPYC).", "ωB97X-D3(BJ) relaxations of a cation, with its vibrations, and its single points in four functionals and with spin–orbit coupling, in PySCF, 2 runs (8 to 9 atoms): 985 to 1,247 s each on 8 vCPUs (AMD EPYC).", "ωB97X-D3(BJ) relaxations of an anion, with its vibrations, and its single points in four functionals and with spin–orbit coupling, in PySCF, 2 runs (8 to 9 atoms): 1,784 to 2,633 s each on 8 vCPUs (AMD EPYC).", "search over shapes, conformers and spins, with the learned potential OrbMol-v2 (8 atoms): 28 s on 4 vCPUs (AMD EPYC).", "ωB97X-D3(BJ) relaxations of a neutral species, with its vibrations, and its single points in four functionals and with spin–orbit coupling, and its ions at that structure, its Hartree–Fock orbitals and its dipole in small fields, in PySCF, 3 runs (1 to 6 atoms): 14 to 925 s each on 4 vCPUs (AMD EPYC).", "ωB97X-D3(BJ) relaxations of a cation, with its vibrations, and its single points in four functionals and with spin–orbit coupling, in PySCF, 3 runs (1 to 6 atoms): 10 to 471 s each on 4 vCPUs (AMD EPYC).", "ωB97X-D3(BJ) relaxations of an anion, with its vibrations, and its single points in four functionals and with spin–orbit coupling, in PySCF, 3 runs (1 to 6 atoms): 13 to 2,392 s each on 4 vCPUs (AMD EPYC)."]}